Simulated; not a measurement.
{"material": "amorphous As₃₇Se₆₃", "nominal_atomic_percent": {"As": 37.0, "Se": 63.0}, "how_its_cells_were_made": "A learned potential (a NEP) cooled 6 melts of about 100 atoms (starting temperature 1200 K) at 0.7 K/ps, under 0.3 GPa, and another, PET-MAD, annealed them. VASP, in r²SCAN+rVV10 without spin, then relaxed each glass's atoms and volume at 0 K. The melts were cooled under a load, which was chosen to bring six trial glasses near their measured densities. So fast a quench leaves more disorder than a real glass has, and the composition may really crystallise or unmix.", "cell": "Number 3 of 6. One cell's values scatter about the glass's.", "atoms_in_the_cell": {"As": 36, "Se": 62}, "structure": {"method": "A learned potential's quench, last relaxed in r²SCAN+rVV10 by our DFT code.", "cubic_cell_side_angstrom": 14.193, "positions_angstrom": {"As": [[10.92, 0.52, 7.58], [3.38, 10.89, 7.53], [5.97, 3.21, 11.08], [1.92, 2.81, 0.88], [6.55, 11.52, 12.96], [1.38, 12.38, 4.96], [6.69, 5.78, 5.57], [8.74, 8.71, 0.71], [5.18, 0.66, 2.26], [2.77, 6.39, 12.71], [3.31, 1.93, 9.05], [12.87, 3.2, 11.21], [3.6, 12.83, 11.88], [13.48, 6.43, 3.83], [13.87, 4.16, 7.95], [8.41, 3.16, 7.03], [13.53, 1.22, 2.91], [12.79, 9.93, 12.26], [4.11, 6.11, 9.45], [8.84, 10.63, 10.23], [5.45, 7.86, 6.2], [5.83, 12.61, 9.56], [12.79, 12.12, 2.58], [8.42, 10.57, 3.75], [8.29, 2.55, 0.13], [5.43, 7.36, 0.93], [2.54, 6.01, 2.76], [9.68, 6.01, 13.34], [11.89, 0.63, 13.82], [10.95, 11.77, 9.44], [5.96, 12.89, 5.52], [10.95, 7.62, 10.44], [0.1, 1.06, 6.19], [0.17, 11.78, 8.27], [12.35, 7.29, 7.08], [14.04, 5.26, 0.31]], "Se": [[0.74, 3.86, 10.15], [12.06, 12.15, 11.57], [11.31, 5.92, 8.8], [3.25, 6.79, 6.09], [13.85, 8.8, 3.65], [11.52, 6.0, 5.22], [9.7, 10.88, 0.02], [8.78, 4.73, 1.01], [1.07, 2.95, 3.12], [11.8, 2.12, 1.52], [4.44, 12.07, 14.04], [6.07, 2.79, 13.49], [13.83, 1.46, 12.57], [5.35, 8.04, 8.61], [8.8, 8.83, 5.36], [3.76, 2.32, 11.39], [8.04, 5.51, 7.56], [9.28, 8.6, 9.02], [10.57, 2.89, 8.01], [2.42, 7.45, 10.57], [5.51, 5.6, 11.35], [0.39, 6.39, 7.39], [5.53, 3.02, 2.81], [6.06, 11.09, 3.95], [3.89, 8.0, 2.67], [8.15, 6.95, 4.08], [1.32, 3.1, 6.58], [8.03, 7.73, 12.82], [12.41, 1.92, 4.92], [7.49, 11.33, 8.37], [12.1, 9.76, 2.31], [8.06, 13.99, 4.89], [6.95, 13.45, 11.5], [3.62, 4.96, 4.68], [12.93, 8.94, 10.04], [9.65, 2.56, 12.32], [1.46, 9.72, 8.4], [0.95, 11.73, 2.66], [8.84, 3.23, 4.63], [6.54, 9.48, 1.24], [4.24, 8.22, 13.21], [4.27, 0.09, 4.46], [4.48, 10.9, 10.65], [13.22, 0.75, 8.33], [13.47, 11.71, 6.01], [2.24, 13.04, 7.9], [0.91, 7.37, 14.02], [0.95, 10.27, 12.69], [1.26, 12.48, 11.83], [4.87, 3.45, 8.07], [3.61, 4.6, 1.07], [9.44, 12.05, 5.32], [13.33, 12.99, 0.33], [6.67, 2.25, 4.76], [9.0, 4.64, 11.47], [3.24, 0.81, 0.83], [5.4, 1.07, 8.2], [12.26, 5.96, 1.79], [2.9, 10.54, 5.18], [12.5, 5.11, 12.64], [8.01, 12.43, 0.52], [10.08, 14.01, 9.7]]}}, "density": {"method": "The volume that VASP's r²SCAN+rVV10 gave after the learned potential's quench.", "known_error": "It was about 4% under the measured density in 32 chalcogenide glasses and films.", "g_per_cm3": 4.41}, "thermal_conductivity": {"method": "Calculated by the harmonic theory of Allen and Feldman, in r²SCAN+rVV10 without spin, by our plane-wave PAW DFT code. That relaxed the cell's atoms again at its volume, to 0.003 eV/Å, and found its force constants by perturbation theory, at 300 eV and Γ. They were interpolated to 4×4×4 wavevectors, with the long-ranged forces of the Born charges. A mode's diffusivity sums its couplings to the others by the heat flux, and we gave that sum's delta function a Gaussian's standard deviation of 0.38 meV, which is four spacings of the lower half of the modes. The modes have Bose–Einstein statistics, and the structure is frozen at every temperature. Anharmonicity, the long free paths of sound waves, any electrons' heat and a film's interfaces are left out.", "known_error": "It usually reads low, and it failed its check on changes. For about 35 chalcogenide glasses and films at room temperature, it gave a median of about 0.75 of the measured value, and 0.6 to 1.15 for eight in ten. Most bulk selenides read about 0.7, as did Ge₂Sb₂Te₅, the best-measured film, while one laboratory's films and two Te-rich glasses mostly read high. It followed the changes among bulk Ge–Ga–Se glasses, but among like tellurides it did worse than assuming none. Other temperatures are unchecked, and many such glasses soften or crystallise below 600 K.", "at_300_k_w_per_m_k": 0.159, "along_x_y_and_z_at_300_k_w_per_m_k": [0.145, 0.16, 0.171], "by_temperature_w_per_m_k": {"100 K": 0.139, "150 K": 0.15, "200 K": 0.155, "250 K": 0.157, "300 K": 0.159, "400 K": 0.16, "500 K": 0.161, "600 K": 0.161}}, "dielectric_response": {"method": "Perturbation theory in r²SCAN+rVV10 by our DFT code, on one shifted k-point, with the ions' part from the harmonic modes at Γ. One soft mode can dominate that part in a cell.", "known_error": "These weren't checked against measurements, and defect levels in a quenched cell's gap can inflate them. In 99 chalcogenide cells the electronic constant was a median 6% above that of a method in VASP, and the static one 9%.", "electronic_dielectric_constant": 8.15, "static_dielectric_constant": 11.1, "mean_born_charges_e": {"As": 1.65, "Se": -0.96}}, "run_times": ["r²SCAN+rVV10 relaxation, perturbation theory with a field and Allen–Feldman sums in our DFT code (98 atoms): 945 s on 16 vCPUs (AMD EPYC)."]}